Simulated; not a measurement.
{"formula": "La2BeSiN", "space_group": "P2_1/m", "property": "plasma frequency and Fermi velocity", "method": {"name": "r²SCAN", "program": "The DFT code and BoltzTraP2 26.3.1", "known_error": "In our tests on 28 metals, its plasma frequencies missed the measured ones by 13% in the median and were mostly too high, most of all in the magnets Fe and FeSn, at 1.7 and 2.6 times the measured."}, "notes": ["BoltzTraP2 interpolated the bands from 294 irreducible k-points. The sums over the Fermi surface are at 300 K, without spin–orbit coupling. The plasma frequency is Drude's, unscreened. All electrons are taken to have one mean free path λ, which isn't calculated. Correlations that make electrons heavier are left out."], "values": {"plasma_frequency_eV": 2.26, "rms_fermi_velocity_1e5_m_per_s": 2.67, "resistivity_times_mean_free_path_1e-16_ohm_m2": 28.2, "lowest_plasma_frequency_eV": 1.32, "highest_plasma_frequency_eV": 3.11, "resistivity_times_mean_free_path_along_best_axis_1e-16_ohm_m2": 15.0, "resistivity_times_mean_free_path_along_worst_axis_1e-16_ohm_m2": 76.5}, "structure": {"cell": {"a": 6.503, "b": 3.93, "c": 8.4, "beta": 108.6}, "sites": [["La", "2e", 0.2089, 0.25, 0.3926], ["La", "2e", 0.2139, 0.25, 0.9603], ["Be", "2e", 0.555, 0.25, 0.758], ["Si", "2e", 0.6498, 0.25, 0.2928], ["N", "2e", 0.8181, 0.25, 0.8297]], "relaxed_in": "r²SCAN", "starting_structure": "a calculated one from the Alexandria database"}, "ground_state": {"method": "r²SCAN", "program": "dft", "energy_above_hull_meV_per_atom": 0, "magnetic_order": "none"}, "notes_on_the_results": {"notes": ["The plasma frequency is 3.11 eV along b, 1.99 at 7° from [101] and 1.32 at 8° from [10−1], with a root mean square of 2.26. On their own k-mesh, these sums have 0.56 states per eV and atom at the Fermi level.", "The resistivity times λ is 15.0 × 10⁻¹⁶ Ω m² along b, 37.4 at 3° from [101] and 76.5 at 13° from [10−1], with a harmonic mean of 28.2."]}, "run_times": {"this_property": ["r²SCAN single point with band energies, 3 runs (10 atoms, 240 k-points): from 9 s (bands at 294 k-points) to 17 s (bands at 320 k-points) on 16 vCPUs, summing to 37 s.", "BoltzTraP2, band interpolation and Boltzmann transport, 2 runs (10 atoms, 4 bands): 3 s (109 irreducible k-points) and 3 s (294 irreducible k-points) on 4 vCPUs (AMD EPYC).", "Together these used 10 vCPU-minutes."]}}